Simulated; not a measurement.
{"formula": "BaCu2Ge2", "space_group": "I4/mmm", "property": "relaxed structure and formation energy", "method": {"name": "r²SCAN", "program": "dft", "known_error": "On alloys and other crystals with few anions or none in our tests, it missed measured formation enthalpies by 0.05 eV per atom and volumes by 1.5% on average. Its competing phases and elements may have used any of our builds. Put on one zero, their energies agreed within 0.13 meV per atom in nine of ten, but about one magnetic run in fifty ended in another state."}, "notes": ["A learned potential took the relaxation's first steps, and DFT finished it. No distortion of lower symmetry was looked for, except any that an order of spins or orbitals brings, so the crystal may be unstable against one.", "The hull is built from a list of measured and predicted phases of these elements, in the same method. Most of those were relaxed by a learned potential and then loosely by DFT, which in a few left the potential's cell as it was.", "In our tests the cohesive energies of 22 transition metals missed by 0.4 eV per atom on average, and a compound carries its elements' errors in proportion.", "The states at the Fermi level are averaged over about 0.1 eV.", "The formation energy is relative to bcc Ba, fcc Cu and diamond Ge.", "Our list of phases has no other structure of this formula, so none was compared."], "structure": {"cell": {"a": 4.38, "c": 10.464}, "sites": [["Ba", "2a", 0, 0, 0], ["Cu", "4d", 0, 0.5, 0.25], ["Ge", "4e", 0, 0, 0.3653]], "relaxed_in": "r²SCAN", "before_relaxation": {"source": "a calculated one from the Open Quantum Materials Database", "space_group": "I4/mmm", "cell": {"a": 4.411, "c": 10.481}, "sites": [["Ba", "2a", 0, 0, 0], ["Cu", "4d", 0, 0.5, 0.25], ["Ge", "4e", 0, 0, 0.3678]]}}, "values": {"formation_energy_eV_per_atom": -0.342, "energy_above_hull_meV_per_atom": 37, "cohesive_energy_eV_per_atom": 3.86, "band_gap_eV": 0.0, "states_at_fermi_level_per_eV_per_atom": 0.37, "unenhanced_sommerfeld_coefficient_mJ_per_K2_per_mol_of_atoms": 0.88, "density_g_per_cm3": 6.78, "volume_Å3_per_atom": 20.08, "magnetic_order": "none", "dimensions_of_bonding": 3, "is_polar": false, "nearest_neighbours_Å": {"Cu–Ge": 2.5, "Ba–Ge": 3.4}, "neighbours": {"Ba": "8 Ge at 3.40 Å and 8 Cu at 3.41 Å [2 more Ge at 3.82 Å]", "Cu": "4 Ge at 2.50 Å, 4 Cu at 3.10 Å and 4 Ba at 3.41 Å", "Ge": "4 Cu at 2.50 Å, 1 Ge at 2.82 Å and 4 Ba at 3.40 Å [1 more Ba at 3.82 Å]"}, "lowest_mixture_of_other_formulas": [{"formula": "BaGe2", "space_group": "Pnma", "share_of_atoms": 0.6, "formation_energy_eV_per_atom": -0.631, "structure_is_from": "the Materials Project"}, {"formula": "Cu", "share_of_atoms": 0.4}], "energy_above_that_mixture_meV_per_atom": 37}, "notes_on_the_results": {"notes": ["The relaxed crystal is itself among the listed phases, one built by analogy with a form of SrCu₂Ge₂.", "No lower state came from starting with parallel spins."]}, "run_times": {"relaxation_and_ground_state": ["r²SCAN single point, 5 runs (5 atoms): from 7 s (400 k-points, light settings) to 11 s (400 k-points, spin-polarised, light settings) on 4 vCPUs (AMD EPYC), summing to 47 s.", "r²SCAN relaxation, 2 runs (5 atoms): 14 s (400 k-points, 6 steps) and 14 s (864 k-points, 3 steps) on 4 vCPUs (AMD EPYC).", "r²SCAN single point with band energies (5 atoms, 512 k-points, bands at 199 k-points): 18 s on 4 vCPUs (AMD EPYC).", "Together these used 6.2 vCPU-minutes."]}}